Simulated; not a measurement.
{"property": "capture of carriers at a defect's level", "host": "Hf₀.₅Zr₀.₅O₂ in hafnia's polar orthorhombic form, with Hf and Zr in alternate (001) planes", "formula": "HfZrO4", "space_group": "Pc", "defect": "Ti on a site of Hf next to an interstitial H", "symbol": "Ti_Hf–H_i", "level": "(-2/-3)", "series": ["Capture at the levels of Ti_Hf–H_i in Hf₀.₅Zr₀.₅O₂ in hafnia's polar orthorhombic form, with Hf and Zr in alternate (001) planes", "Capture at the (-2/-3) level of Ti_Hf in Hf₀.₅Zr₀.₅O₂ in hafnia's polar orthorhombic form, with Hf and Zr in alternate (001) planes, alone and with a neighbouring defect", "Capture at the (-2/-3) level of H_i in Hf₀.₅Zr₀.₅O₂ in hafnia's polar orthorhombic form, with Hf and Zr in alternate (001) planes, alone and with a neighbouring defect"], "method": "Every value is calculated by DFT, and not measured, in our plane-wave PAW DFT code. Each is under its method's name: the screened hybrid HSE06; DD-r²SCAN, which is r²SCAN with a share of 1/ε∞ = 0.205 of unscreened exact exchange; the middle-range hybrid HISS; or plain r²SCAN, whose gap is too narrow. The cell has 144 sites, on r²SCAN's lattice, with one mean-value k-point and smooth cutoffs centred on 510 eV (HSE06 and HISS) and 540 eV (DD-r²SCAN and r²SCAN). Each charge's start came from a search of many sites, shapes and spins in r²SCAN and HSE06, on an earlier build. HSE06 relaxed those starts. To find two states that a downhill path joins, one charge's structure is then given the other charge and relaxed. Each method relaxed both states at those spins, and followed each along the line through the minima, with closed shells kept unpolarised. Lower electronic states were searched for at both minima's structures, and not at the other points. The points take a looser SCF tolerance than the default, which moved a test's energy by under 0.2 meV. Where the carrier leaves its orbital on the defect, the difference of the two curves is extended as a straight line. Levels have Kumagai and Oba's correction (Phys. Rev. B 89, 195205), and count from that method's own band edges. The ions beyond the cell are added, as a second vibration that a point charge displaces, to the relaxation energies, Huang–Rhys factors, light, barriers and cross-sections. Cross-sections follow Alkauskas, Yan and Van de Walle (Phys. Rev. B 90, 075202), on each method's anharmonic curves. All take HSE06's electron–phonon coupling with the bands within 26 meV of the edge, uncorrected for the cell's charge, and a point charge's Sommerfeld factor at HSE06's harmonic mean mass. That analysis is by our own code. There is no spin–orbit coupling, dispersion term, vibrational entropy or narrowing of the gap by vibrations.", "lab_check": {"result": "This kind missed most of the marks that were set before it was compared with measurements. Only its levels passed. The figures are HSE06's, mostly for Si, Ge and GaN, and no gate oxide or silicon nitride was checked.", "levels": "Passed in HSE06 and DD-r²SCAN, and missed in the other two. 55 of 57 were found, and missed by 0.13 eV on average (10% of the gap), and by up to 0.67. DD-r²SCAN's missed by 0.13, HISS's by 0.18 and r²SCAN's by 0.28. Differences within a host missed by 0.14 eV, which is 90% of their mean size, though those over 0.2 eV had the right sign in 93% of pairs. The only three in oxides (Ga₂O₃ and ZnO) were all about 0.4 eV too shallow (34 to 71% of their depth). HSE06's gaps of GaN and AlN are 8% too narrow, and the other hybrids' 5 to 16% too wide. Oxides' gaps may be further off.", "relaxation_energies": "Missed. 20 were too large by 0.17 eV on average (53% of the measured mean), as an offset and not a factor, and the other hybrids' were larger still. In GaN about 0.07 eV of that comes from how the measured ones are defined. Changes within a host were good to 28%, and those over 0.1 eV had the right sign in 96% of pairs. Ten phonon energies were 37% too low, largely as they leave out the ions beyond the cell.", "light": "Missed. All 16 energies were too low, by 0.45 eV on average (17%; DD-r²SCAN's missed by 12% and HISS's by 11%) and by up to 1.3 in ZnO, though changes over 0.2 eV within a host all had the right sign. Ten widths in GaN were within 11% on average, but their order was unreliable.", "cross_sections": "Missed badly. 30 of 44 got a value. The 16 that release under three times their relaxation energy were off by a median factor of 10, and by up to 10⁵. The other 14 were off by a median factor of about 6,000, and by up to 10¹⁰ or more, nearly all too low, as were all 7 at attractive centres.", "barriers": "Missed. The cross-sections' own had a value for only 11, which missed by 0.02 eV on average, or as much as their size. Of the 16 classical barriers on the curves, 8 were under 0.1 eV, and the rest were 0.12 to 2.3 eV. So a high barrier or a small cross-section here doesn't show that the real capture is slow."}, "known_error": "A random sample, of 69 levels of 25 defects, was repeated in HSE06 in a cell about twice as large, at one k-point. In gaps over 2 eV the levels moved by 0.3% of the gap on average, the relaxation energies by 1.5% of their mean and the barriers by 5% of theirs. In narrower gaps those were 1.3%, 7% and 27%, the last mostly in a few cases. Cross-sections typically moved under twofold, but at worst by over 10⁵ (in Ge). By the later, fuller set of those repeats, about one in nine distances between the minima, and one in seven Huang–Rhys factors, moved by 10% or more. Searching 26 crossings in all coordinates changed their barriers by about 20% of their mean, and lowered 5 by over 0.1 eV. In a small cell, VASP's HSE06 repeated 172 sums of the two relaxation energies to 0.3% of their mean in the wider gaps, and to 0.5% in the narrower. In one more it ended in another electronic state, and was 55% higher. A barrier that rests on an extended curve is rough. Searching 61 defects again, with three times the random moves, found a lower state at 7 of their 183 stable charges (4%).", "definitions": "Q is the mass-weighted distance along the straight line from the higher charge's minimum (x = 0) to the lower's (x = 1). A charge's relaxation energy is its energy at the other's structure above its own minimum. Its phonon energy is from the cell's curvature along Q about that minimum, and its Huang–Rhys factor counts the phonons in its relaxation. A barrier on the curves is the least classical energy at which the two states meet, with the carrier at its band's edge. Tunnelling or a crossing off the line can make a real activation energy far lower, and a repulsive centre's field adds to it. Marcus's is (released − λ)²/4λ, for the mean relaxation energy λ, where the two are within twofold. A capture is inverted if it releases more than the final charge's relaxation energy. Light's energies are vertical ones, between the level and that band's edge. They're given where they lie in the gap and both charges keep the carrier on the defect, and don't show that it glows. A width is at half height, for a Gaussian. It takes one vibration along the line for all those in the cell, and so is narrower than they would give wherever soft and stiff ones both take part. A cross-section is for direct capture by many phonons alone, into one final structure, and is the coefficient over √(3kT/m), with the density-of-states mass. It leaves out capture through excited or hydrogen-like states, other vibrations, Auger capture and light, so a real one can be far larger. The carrier is taken to be in its band, though many oxides trap holes by themselves. A host's atom between the sites, with an empty site beside it, has sometimes just swung aside by about 1 Å, with its bonds whole. A small v is a vacancy.", "notes_with_values_in_HSE06_unless_they_name_another_method": ["In this host HSE06 traps a hole with no defect, about 0.35 eV from its band's edge. So a defect binds one only by as much as its level is deeper than that."], "band_gap_eV": {"HSE06": 5.62, "DD-r²SCAN": 6.33, "HISS": 6.49, "r²SCAN": 4.47}, "level_above_valence_band_eV": {"HSE06": 5.12, "DD-r²SCAN": 5.39, "HISS": 5.65, "r²SCAN": 4.28}, "distance_between_the_minima_u½Å": {"HSE06": 1.76, "DD-r²SCAN": 1.8, "HISS": 1.8, "r²SCAN": 1.57}, "longest_move_of_an_atom_Å": {"HSE06": 0.18, "DD-r²SCAN": 0.18, "HISS": 0.17, "r²SCAN": 0.17}, "part_of_each_relaxation_energy_from_ions_beyond_the_cell_eV": 0.29, "states": [{"charge": -2, "net_spin_μB": 1, "structure_in_HSE06": "One Ti lies on a 7-fold site of Hf, with 7 O at 2.04 to 2.52 Å and 1 H at 2.60 Å. One H lies between the sites, with 1 Zr at 1.95 Å, 1 Hf at 1.99 Å and 5 O at 2.13 to 2.32 Å. Those two atoms are 2.60 Å apart. Of the host's other atoms, these have drawn together: Zr–O from 3.23 to 2.45 Å.", "relaxation_energy_eV": {"HSE06": 0.98, "DD-r²SCAN": 1.03, "HISS": 1.11, "r²SCAN": 0.78}, "phonon_energy_meV": {"HSE06": 45, "DD-r²SCAN": 46, "HISS": 49, "r²SCAN": 42}, "Huang_Rhys_factor": {"HSE06": 19.0, "DD-r²SCAN": 19.0, "HISS": 20.0, "r²SCAN": 15.0}}, {"charge": -3, "net_spin_μB": 2, "structure_in_HSE06": "One Ti lies on a 7-fold site of Hf, with 7 O at 2.18 to 2.42 Å and 1 H at 2.64 Å. One H lies between the sites, with 1 Zr at 1.97 Å, 1 Hf at 1.98 Å and 4 O at 2.16 to 2.33 Å. Those two atoms are 2.64 Å apart. Of the host's other atoms, these have drawn together: Zr–O from 3.23 to 2.33 Å.", "relaxation_is_a_rough_one_from_an_extended_curve_in": "r²SCAN", "relaxation_energy_eV": {"HSE06": 0.9, "DD-r²SCAN": 0.98, "HISS": 1.09, "r²SCAN": 0.65}, "phonon_energy_meV": {"HSE06": 41, "DD-r²SCAN": 42, "HISS": 45, "r²SCAN": 37}, "Huang_Rhys_factor": {"HSE06": 18.0, "DD-r²SCAN": 20.0, "HISS": 22.0, "r²SCAN": 13.0}}], "electron_capture": {"reaction": "Ti_Hf–H_i(-2) + e⁻ → Ti_Hf–H_i(-3)", "centre": "repulsive", "energy_released_eV": {"HSE06": 0.5, "DD-r²SCAN": 0.94, "HISS": 0.84, "r²SCAN": 0.19}, "barrier_on_the_curves_eV": {"HSE06": 0.05, "DD-r²SCAN": 0.0, "HISS": 0.02, "r²SCAN": 0.09}, "Marcus's_barrier_eV": {"HSE06": 0.05, "DD-r²SCAN": 0.0, "HISS": 0.02, "r²SCAN": 0.1}, "absorbed_light_that_frees_the_carrier_eV": {"HSE06": 1.48, "DD-r²SCAN": 1.96, "HISS": 1.95, "r²SCAN": 0.97}, "direct_multiphonon_cross_section_at_300_K_cm²": {"HSE06": 5.8e-19, "DD-r²SCAN": 3.5e-18, "HISS": 1.9e-18, "r²SCAN": 1.1e-19}, "its_range_among_the_hybrids_in_decades": 0.8, "in_HSE06": {"coupling_eV_per_u½Å": 0.031, "coupling_taken_at": "Ti_Hf–H_i(-3)", "Sommerfeld_factor_at_300_K": 0.0004, "coefficient_at_300_K_cm³_per_s": 5e-12, "cross_section_cm²": {"150 K": 4.3e-20, "450 K": 2.1e-18}, "its_activation_energy_near_300_K_eV": 0.09}}, "hole_capture": {"reaction": "Ti_Hf–H_i(-3) + h⁺ → Ti_Hf–H_i(-2)", "centre": "attractive", "energy_released_eV": {"HSE06": 5.12, "DD-r²SCAN": 5.39, "HISS": 5.65, "r²SCAN": 4.28}, "barrier_rests_on_an_extended_curve_in": "r²SCAN", "barrier_on_the_curves_eV": {"HSE06": "over 2.5", "DD-r²SCAN": "over 2.5", "HISS": "over 2.5", "r²SCAN": "over 2.5"}, "Marcus's_barrier_eV": {"HSE06": "over 2.5", "DD-r²SCAN": "over 2.5", "HISS": "over 2.5", "r²SCAN": "over 2.5"}, "emitted_light_eV": {"HSE06": 4.14, "DD-r²SCAN": 4.37, "HISS": 4.54, "r²SCAN": 3.5}, "its_width_at_0_K_eV": {"HSE06": 0.54, "DD-r²SCAN": 0.55, "HISS": 0.57, "r²SCAN": 0.5}, "doubts_on_the_cross_section": "In HSE06 the capture releases over three times its relaxation energy, where one vibration gives far too little, and other routes usually take over. An attractive centre often captures much faster through its hydrogen-like states.", "direct_multiphonon_cross_section_at_300_K_cm²": {"HSE06": "under 1e-24", "DD-r²SCAN": "under 1e-24", "HISS": "under 1e-24", "r²SCAN": "under 1e-24"}, "in_HSE06": {"coupling_eV_per_u½Å": 0.02, "coupling_taken_at": "Ti_Hf–H_i(-2)", "Sommerfeld_factor_at_300_K": 27.0}}, "agreement_between_methods": {"the_level_lies": {"in the gap's upper half": "HSE06, DD-r²SCAN, HISS and r²SCAN"}, "the_lower_barrier_on_the_curves_is": {"the electron's": "HSE06, DD-r²SCAN, HISS and r²SCAN"}, "the_electron's_capture_is": {"not inverted": "HSE06, DD-r²SCAN, HISS and r²SCAN"}, "the_hole's_capture_is": {"inverted": "HSE06, DD-r²SCAN, HISS and r²SCAN"}, "range_of_λ_among_the_hybrids_as_percent_of_its_mean": 16}, "atoms_in_HSE06": {"orbital_that_takes_the_carrier": "By Löwdin's projections at x = 0.5 and one k-point, which can make like atoms differ, it has 80% on Ti1 (mostly d), and 1% on the half of the atoms that is furthest from the defect.", "bonds_and_near_distances_that_change_most_Å_from_-2_to_-3": ["O1–Ti1 2.044 → 2.234", "Ti1–O2 2.110 → 2.255", "Zr2–O2 2.450 → 2.330", "O5–Ti1 2.137 → 2.251", "Hf2–O5 2.251 → 2.140", "O11–Ti1 2.521 → 2.416"], "columns": "atom | place at x = 0, in Å from the defect's middle | move to x = 1, in Å | moments at x = 0 and 1, in μB | Bader charges likewise", "nearest_atoms": ["Ti1 | 0.29 -1.25 -0.22 | -0.04 -0.07 -0.04 | 0.89 1.62 | 2.10 1.66", "H1 | -0.29 1.25 0.22 | 0.00 -0.03 -0.01 | 0.00 0.01 | -0.51 -0.53", "Zr1 | -0.11 1.43 2.16 | 0.00 -0.01 0.01 | 0.00 0.01 | 2.65 2.64", "Hf1 | -2.22 1.36 -0.21 | 0.01 0.00 0.00 | 0.00 0.01 | 2.70 2.69", "O1 | 0.77 -0.34 1.54 | 0.04 0.04 0.11 | 0.00 0.01 | -1.35 -1.35", "O2 | -0.88 0.03 -1.43 | -0.11 0.07 -0.07 | 0.01 0.02 | -1.37 -1.37", "O3 | 1.93 -0.22 -1.05 | 0.04 0.01 -0.05 | 0.02 0.03 | -1.37 -1.38", "O4 | -1.17 -2.26 0.96 | -0.07 -0.03 0.04 | 0.01 0.03 | -1.38 -1.39", "O5 | 1.27 -2.61 -1.55 | 0.11 -0.13 -0.04 | 0.01 0.03 | -1.39 -1.40", "O6 | -1.24 2.99 1.05 | -0.01 0.00 -0.01 | 0.00 0.00 | -1.38 -1.38", "O7 | 1.49 -2.67 0.97 | 0.00 -0.05 0.04 | 0.01 0.02 | -1.37 -1.39", "O8 | -1.92 0.44 1.62 | -0.01 0.00 0.01 | 0.00 0.00 | -1.36 -1.36", "O9 | 1.54 2.47 0.97 | 0.00 0.00 -0.01 | 0.00 0.00 | -1.38 -1.39", "O10 | -1.31 2.71 -1.54 | 0.00 0.04 0.00 | 0.00 0.00 | -1.40 -1.40", "O11 | -1.44 -2.46 -1.60 | 0.03 0.02 0.01 | 0.00 0.01 | -1.35 -1.36", "Hf2 | 2.85 -3.62 -0.31 | 0.01 0.01 -0.01 | 0.00 0.01 | 2.77 2.77", "Zr2 | -2.61 -1.17 -2.68 | 0.02 0.04 0.03 | 0.00 0.01 | 2.74 2.73"]}, "curves_in_HSE06": {"columns": "x | Q in u½Å | the cell's energy in eV above its own minimum, of Ti_Hf–H_i(-2) | of Ti_Hf–H_i(-3). Brackets mark a point that the curve leaves out, as one charge's electrons are changing their state there or before it, and a dash one that wasn't obtained.", "points": ["-1.67 | -2.95 | 2.616 | –", "-1.26 | -2.23 | 1.421 | –", "-0.86 | -1.51 | 0.620 | –", "-0.44 | -0.77 | 0.153 | (0.914)", "0.00 | 0.00 | 0.000 | 0.619", "0.25 | 0.44 | 0.046 | 0.354", "0.50 | 0.88 | 0.181 | 0.158", "0.75 | 1.32 | 0.398 | 0.040", "1.00 | 1.76 | 0.692 | 0.000", "1.47 | 2.59 | 1.439 | 0.139", "1.98 | 3.49 | 2.511 | 0.597", "2.50 | 4.41 | 3.890 | 1.396", "3.05 | 5.39 | 5.635 | 2.596"]}, "host_crystal": {"primitive_cell_Å": ["0.0000 5.0511 0.0000", "-0.0077 0.0000 5.0781", "5.2654 0.0000 -0.0080"], "supercell_matrix": [[-2, 1, -1], [1, -2, -1], [-1, -2, 1]], "nearest_image_Å": 12.5, "means_over_directions_in_r²SCAN": {"optical_permittivity": 4.88, "static_permittivity": 23.6, "mean_longitudinal_optical_phonon_meV": 83}, "masses_of_one_band_and_valley_in_HSE06": {"electron": {"density_of_states": 1.8, "harmonic_mean": 1.8}, "hole": {"density_of_states": 2.5, "harmonic_mean": 1.7}}}, "run_times": ["HSE06 relaxation and search for lower electronic states in our DFT code, 3 runs (145 atoms): 38 to 45 s each on one H100.", "HSE06 in our DFT code: both charges' relaxations, the points of both curves, and the searches for lower electronic states (145 atoms): 308 s on one H100.", "HSE06 relaxation of the perfect supercell, and band edges in the primitive cell, in our DFT code (144 atoms): 24 s on one H200.", "HSE06 electron–phonon couplings with the band edges in our DFT code (145 atoms): 230 s on one H100.", "DD-r²SCAN in our DFT code: both charges' relaxations, the points of both curves, and the searches for lower electronic states (145 atoms): 397 s on one H100.", "DD-r²SCAN relaxation of the perfect supercell, and band edges in the primitive cell, in our DFT code (144 atoms): 24 s on one H200.", "HISS in our DFT code: both charges' relaxations, the points of both curves, and the searches for lower electronic states (145 atoms): 425 s on one H100.", "HISS relaxation of the perfect supercell, and band edges in the primitive cell, in our DFT code (144 atoms): 34 s on one H200.", "r²SCAN in our DFT code: both charges' relaxations, the points of both curves, and the searches for lower electronic states (145 atoms): 1,255 s on 32 vCPUs (Intel Xeon 6975P-C).", "r²SCAN relaxation of the perfect supercell, and band edges in the primitive cell, in our DFT code (144 atoms): 17 s on 32 vCPUs (AMD EPYC)."]}